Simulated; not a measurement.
{"formula": "BaPdZrTe3", "space_group": "P2_1/m", "property": "Bader charges", "method": {"name": "r²SCAN+rVV10, with Bader's analysis of the density", "program": "our DFT code", "known_error": "In our tests on over 100 crystals, our DFT code's and VASP's mean charges of an element differed by 0.01 e in the median, and by about 0.3 e at most, in perchlorates, where our DFT code's match a calculation with all the electrons."}, "notes": ["Sites are numbered by element in the order of the structure's list, and are given only where an element's atoms differ by 0.05 e or more.", "A Bader charge is not an oxidation state: in a salt it's usually smaller, and in an alloy it also counts how the atoms share the space.", "Our own script averages the atoms' charges, and gives any maximum of the density on a bond between two like atoms of a non-metal or metalloid to those atoms.", "Electrons between the atoms, as in an electride, count as an atom's unless the density has a maximum there.", "The values leave out spin–orbit coupling."], "caution": "The crystal's structure or ground state is in some doubt; see the notes after the results.", "values": {"mean_charges_e": {"Ba": 1.35, "Pd": -0.37, "Zr": 1.75, "Te": -0.91}, "charges_of_unlike_sites_e": {"Te1": -0.88, "Te2": -0.77, "Te3": -1.09}, "mean_basin_volumes_Å3": {"Ba": 27.6, "Pd": 21.4, "Zr": 15.0, "Te": 37.2}}, "structure": {"cell": {"a": 8.319, "b": 4.221, "c": 10.61, "beta": 109.51}, "sites": [["Ba", "2e", 0.2398, 0.25, 0.2029], ["Pd", "2e", 0.415, 0.25, 0.886], ["Zr", "2e", 0.7886, 0.25, 0.3207], ["Te", "2e", 0.4288, 0.25, 0.6381], ["Te", "2e", 0.7629, 0.25, 0.0523], ["Te", "2e", 0.9413, 0.25, 0.6242]], "relaxed_in": "r²SCAN+rVV10", "starting_structure": "a calculated one from the Alexandria database"}, "ground_state": {"method": "r²SCAN+rVV10", "program": "our DFT code", "energy_above_hull_meV_per_atom": 9, "magnetic_order": "none"}, "notes_on_the_results": {"notes": ["The remaining notes are on the crystal's structure and ground state.", "The ground state's bands, in r²SCAN+rVV10, touch or overlap only slightly, and that functional can close a real gap."]}, "run_times": {"this_property": ["Our DFT code, r²SCAN+rVV10 single point with Bader charges (12 atoms, 240 k-points): 24 s on 16 vCPUs (AMD EPYC)."]}}